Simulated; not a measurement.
{"formula": "Rb2Zn(N3)4", "space_group": "Pca2_1", "property": "band gap", "method": {"name": "HSE06, without phonons or spin–orbit coupling, but for the values that name the coupling", "program": "dft", "known_error": "In our tests on crystals other than halides to which it gave 4 to 6 eV, HSE06 missed 14 measured band gaps by 0.4 eV on average, nearly always too narrow, and 28 edges of absorption by as much, either way."}, "notes": ["Coordinates of k are in the reciprocal axes of the conventional cell.", "The remaining notes are on the crystal's structure and ground state.", "r²SCAN makes azides too stable beside N₂. So an azide can seem stable though the real one would release energy by giving off N₂."], "values": {"band_gap_eV": 5.27, "gap_type": "direct", "valence_top_at": "zone-boundary point k = (0, 0.5, 0)", "conduction_bottom_at": "zone-boundary point k = (0, 0.5, 0)", "least_direct_gap_eV": 5.27, "band_gap_with_spin_orbit_eV": 5.27}, "structure": {"cell": {"a": 20.618, "b": 6.642, "c": 7.277}, "sites": [["Rb", "4a", 0.014, 0.1788, 0], ["Rb", "4a", 0.1959, 0.1811, 0.2398], ["Zn", "4a", 0.1294, 0.5581, 0.7659], ["N", "4a", 0.0493, 0.4396, 0.6534], ["N", "4a", 0.0553, 0.2232, 0.3989], ["N", "4a", 0.0533, 0.3304, 0.524], ["N", "4a", 0.0933, 0.8186, 0.2004], ["N", "4a", 0.1047, 0.8574, 0.736], ["N", "4a", 0.1077, 0.6762, 0.1189], ["N", "4a", 0.1227, 0.5275, 0.0371], ["N", "4a", 0.1338, 0.005, 0.7756], ["N", "4a", 0.1596, 0.1547, 0.8148], ["N", "4a", 0.2062, 0.5287, 0.6043], ["N", "4a", 0.2272, 0.6831, 0.5436], ["N", "4a", 0.2514, 0.8291, 0.983]], "relaxed_in": "r²SCAN", "starting_structure": "a calculated one from the Materials Project"}, "ground_state": {"method": "r²SCAN", "program": "dft", "energy_above_hull_meV_per_atom": 173, "band_gap_eV": 4.3, "magnetic_order": "none"}, "notes_on_the_results": {"notes": ["The valence bands are as high at a point near k = (0, 0.33, 0), to within 0.01 eV.", "Spin–orbit coupling doesn't change the gap in r²SCAN on this structure, and so is taken not to change HSE06's."]}, "run_times": {"this_property": ["HSE06 single point with band energies (60 atoms, 9 k-points, bands at 8 k-points): 73 s on 32 vCPUs (AMD EPYC).", "r²SCAN+SOC single point with band energies (60 atoms, 12 k-points, with a search for the band edges over many further k-points): 7.0 min on 16 vCPUs (AMD EPYC).", "Together these used 2.5 vCPU-hours.", "Of these, the runs added for a study of the band edges with spin–orbit coupling (methods run: r²SCAN+SOC) used 1.9 vCPU-hours.", "A calculation may also rest on runs that weren't added for it."]}}